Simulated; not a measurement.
{"formula": "LaNiO2", "space_group": "P4/mmm", "property": "relaxed structure and ground state", "method": {"name": "vdW-DF3-opt2", "program": "VASP 6.6.1", "in_general": "The crystal is relaxed with density functional theory in VASP, a plane-wave PAW code, using vdW-DF3-opt2, a nonlocal van der Waals functional, with spin. DFT starts from a learned potential's guess (PET-MAD or PET-OMat) where that lies near the starting structure, and from the starting structure too where the guess goes far. A few collinear magnetic orders are tried wherever a moment survives, and the relaxation keeps the starting symmetry unless such an order lowers it. All this is at 0 K, for perfectly ordered crystals, without zero-point energy, spin–orbit coupling or a Hubbard U. VASP gives the energies, forces and stresses, and our own optimiser moves the atoms and the cell, with the stress corrected for the finite cutoff.", "caveats": ["This functional's exchange is a GGA's, which makes a magnetic insulator's gap far too narrow, or closes it. In our test rev-vdW-DF2 gave NiCl₂ 1.0 eV, where HSE06 gave 4.2.", "The ground state's runs didn't search the filling of the open d or f shell, so a state of lower energy, perhaps with a gap, may have been missed."]}, "notes": ["This functional's exchange is a GGA's, which makes a magnetic insulator's gap far too narrow, or closes it. In our test rev-vdW-DF2 gave NiCl₂ 1.0 eV, where HSE06 gave 4.2."], "caution": "Some of these results are doubtful; see the notes after them.", "structure": {"cell": {"a": 3.93, "c": 3.354}, "sites": [["La", "1a", 0, 0, 0], ["Ni", "1d", 0.5, 0.5, 0.5], ["O", "2e", 0, 0.5, 0.5]], "relaxed_in": "vdW-DF3-opt2", "starting_structure": "a calculated one from the Materials Project", "before_relaxation": {"space_group": "P4/mmm", "cell": {"a": 4.002, "c": 3.339}, "sites": [["La", "1a", 0, 0, 0], ["Ni", "1d", 0.5, 0.5, 0.5], ["O", "2e", 0, 0.5, 0.5]]}}, "values": {"volume_Å3_per_atom": 12.95, "density_g_per_cm3": 7.36, "formation_energy_eV_per_atom": -2.375, "band_gap_eV": 0.0, "magnetic_order": "antiferromagnetic", "net_spin_moment_μB_per_formula_unit": 0.0, "largest_atomic_spin_moment_μB": 0.61}, "notes_on_the_results": {"notes": ["Relaxed LaNiO₂: space group P4/mmm, 4 atoms in the primitive cell, 12.95 Å³ per atom, 7.36 g/cm³", "Neighbours: La has 8 O at 2.58 Å and 8 Ni at 3.25 Å [LaO₈ cube]. Ni has 4 O at 1.97 Å and 8 La at 3.25 Å. O has 2 Ni at 1.97 Å (180° apart) and 4 La at 2.58 Å. The shortest La–La distance is 3.35 Å and Ni–Ni 3.35 Å.", "Formation energy: −2.375 eV per atom, from double hcp La (space group P6_3/mmc), ferromagnetic fcc Ni (space group Fm-3m) and O₂ molecules.", "Magnetism: antiferromagnetic, with no net moment. Spins are opposed in all of the Ni–Ni pairs at 3.35 Å and in all at 3.93 Å. The spins form alternating (111) layers, 2.1 Å apart. The pairs that O bridges at over 140° are Ni–O–Ni at 3.93 Å (180°), all opposed. The moments within atomic spheres, whose radii are about 0.4 of each atom's shortest bond and so grow with it, are Ni ±0.61 μB.", "This is the lowest state found from nine collinear starts. On the structure relaxed from parallel spins, rougher runs with fewer k-points give the states these energies in meV per Ni, by the share of Ni–Ni pairs that are opposed: none at 3.36 Å and all at 3.91 Å, −49; half at 3.36 Å and all at 3.91 Å, −49; this order (all at 3.36 Å and all at 3.91 Å), −46; parallel (0.2 μB on Ni), −8.6; no moments, 0. With each relaxed and with the full k-points, this state lies 40 meV per Ni below the state without moments. The order that is lowest in the list has no final run to set against this one, so the pattern of the opposed spins is in doubt. The list leaves out further states, from −5.4 up.", "Band gap (vdW-DF3-opt2): none, as the valence and conduction bands overlap, by at least 0.47 eV. The density of states at the Fermi level, averaged over about 0.1 eV, is 0.16 per eV per atom."], "on_the_method": {"caveats": ["The order that is lowest in the list has no final run to set against this one, so the pattern of the opposed spins is in doubt."]}}, "run_times": {"this_calculation": ["VASP, vdW-DF3-opt2 single point, 13 runs: from 19 s (4 atoms, 250 k-points, light settings) to 13 min (8 atoms, 400 k-points, spin-polarised) on 16 vCPUs, summing to 46 min.", "VASP, vdW-DF3-opt2 single point, 4 runs (16 atoms, spin-polarised): from 2.3 min (64 k-points, light settings) to 14 min (200 k-points) on 32 vCPUs (AMD EPYC), summing to 37 min.", "The learned potential PET-OMat, finite-difference Hessian to precondition DFT's relaxation, 15 runs: from 6 s (8 atoms) to 17 s (4 atoms) on 4 vCPUs, summing to 2.2 min.", "VASP, vdW-DF3-opt2 relaxation, 13 runs: from 2.9 min (4 atoms, 2,178 k-points, 3 steps) to 35 min (4 atoms, 2,178 k-points, spin-polarised, 3 steps) on 16 vCPUs, summing to 2.2 h.", "VASP, vdW-DF3-opt2 relaxation, 4 runs (16 atoms, spin-polarised): from 14 min (147 k-points, 6 steps) to 75 min (147 k-points, 5 steps) on 32 vCPUs (AMD EPYC), summing to 2.9 h.", "VASP, vdW-DF3-opt2 single point with band energies (8 atoms, 1,152 k-points, bands at 469 k-points, spin-polarised): 26 min on 16 vCPUs (AMD EPYC).", "Together these used 166 vCPU-hours."]}}